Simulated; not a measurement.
{"formula": "Mg2SnO4", "space_group": "Pbam", "property": "band gap under pressure", "method": {"name": "r²SCAN, from cells of slightly less and more volume with the shape and atoms relaxed, at 0 K", "program": "dft", "known_error": "In our tests of r²SCAN on nine mostly stiff crystals without moments, the gap's dE/d ln V was on average 1.0 eV from the measured one and its dE/dP 7 meV per GPa, though a soft crystal's error per GPa can be many times that."}, "notes": ["The slopes leave out spin–orbit coupling, which can change them.", "The remaining notes are on the crystal's structure and ground state.", "The gap in r²SCAN is typically 20 to 30% too narrow, by our tests."], "caution": "The crystal's structure or ground state is in some doubt; see the notes after the results.", "values": {"gap_slope_with_pressure_meV_per_GPa": 53.0, "gap_slope_with_log_volume_eV": -7.9, "least_direct_gap_slope_with_log_volume_eV": -7.9, "hydrostatic_bulk_modulus_GPa": 149}, "structure": {"cell": {"a": 5.149, "b": 9.828, "c": 3.069}, "sites": [["Mg", "4g", 0.0191, 0.288, 0], ["Sn", "2b", 0, 0, 0.5], ["O", "4g", 0.2903, 0.5886, 0], ["O", "4h", 0.2196, 0.8243, 0.5]], "relaxed_in": "r²SCAN", "starting_structure": "a calculated one from the Materials Project"}, "ground_state": {"method": "r²SCAN", "program": "dft", "energy_above_hull_meV_per_atom": 43, "band_gap_eV": 3.74, "band_gap_with_spin_orbit_eV": 3.75, "magnetic_order": "none"}, "notes_on_the_results": {"notes": ["With 2% less and more volume (steps of 0.02 in ln V), and the shape and atoms relaxed, the pressure changes by +3.08 and −2.88 GPa, which is a bulk modulus of 149 GPa. Each 1% of volume changes a by 0.37%, b by 0.32% and c by 0.32%.", "The r²SCAN gap changes by +159 meV when squeezed and by −157 meV when stretched, so dE/d ln V is −7.90 eV and dE/dP is 53.0 meV per GPa.", "The gap stays direct, so the least direct gap has nearly the same slope.", "The remaining notes are on the crystal's structure and ground state.", "The crystal's relaxation moved far from the starting structure.", "The crystal lies 43 meV per atom above another structure of this formula, one from Alexandria in space group P4_122."]}, "run_times": {"this_property": ["r²SCAN relaxation in a fixed cell, 6 runs (14 atoms, 252 k-points): from 8 s (1 step) to 11 s (4 steps) on 16 vCPUs (AMD EPYC), summing to 58 s.", "r²SCAN single point with band energies, 3 runs (14 atoms, 64 k-points, bands at 44 k-points): 11 to 12 s each on 4 vCPUs (AMD EPYC), summing to 34 s.", "Together these used 18 vCPU-minutes."]}}